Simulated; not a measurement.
{"material": "amorphous Si₈₄Ba₆Al₅B₅ oxynitride with 80% N", "nominal_atomic_percent": {"Al": 2.13, "B": 2.13, "Ba": 2.55, "N": 45.96, "O": 11.49, "Si": 35.74}, "how_its_cells_were_made": "The learned potential PET-MAD-S 1.6 cooled 6 melts of about 101 atoms (starting temperature 4000 to 4400 K) at 110 to 120 K/ps, with its pressure corrected to DFT's, to 45% of their starting temperature, and then to 300 K in a few ps. VASP, in r²SCAN+rVV10 without spin, then relaxed each glass's atoms and volume at 0 K. Springs kept the hot anions from pairing. So fast a quench leaves more disorder than a real glass has, and the composition may really crystallise or unmix.", "caution": "Some of these results are doubtful; see the notes after them.", "cell": "Number 6 of 6. One cell's values scatter about the glass's.", "atoms_in_the_cell": {"Al": 3, "B": 2, "Ba": 2, "N": 47, "O": 11, "Si": 36}, "structure": {"method": "A learned potential's quench, last relaxed in r²SCAN+rVV10 by our DFT code.", "cubic_cell_side_angstrom": 10.462, "positions_angstrom": {"Al": [[2.44, 4.05, 4.82], [3.84, 10.46, 0.91], [2.59, 6.93, 3.51]], "B": [[0.1, 5.03, 1.55], [4.99, 7.95, 10.16]], "Ba": [[6.87, 9.53, 8.19], [1.5, 10.31, 8.34]], "N": [[7.5, 5.21, 1.14], [0.89, 9.68, 3.26], [3.78, 4.19, 0.56], [3.73, 2.93, 5.59], [4.84, 0.29, 4.97], [0.44, 2.27, 6.78], [3.29, 8.51, 4.27], [9.99, 0.98, 4.8], [2.23, 9.45, 0.78], [7.46, 4.53, 8.83], [5.21, 5.44, 5.65], [7.59, 0.16, 0.69], [8.9, 6.67, 9.74], [6.13, 8.03, 4.72], [4.77, 3.57, 8.3], [5.51, 9.83, 2.78], [10.35, 4.57, 8.51], [8.43, 2.69, 5.09], [6.7, 1.6, 3.85], [6.22, 2.74, 1.12], [6.23, 2.96, 6.51], [4.05, 1.54, 2.32], [1.07, 6.61, 4.51], [10.06, 6.9, 7.07], [10.21, 6.33, 1.92], [8.78, 2.61, 10.28], [5.25, 9.22, 0.3], [4.0, 0.79, 7.55], [6.06, 6.87, 10.29], [6.42, 1.72, 9.01], [0.43, 3.85, 1.15], [10.46, 0.89, 0.99], [7.29, 8.0, 2.09], [3.43, 5.02, 3.56], [0.61, 9.05, 5.63], [9.91, 8.94, 0.99], [6.78, 4.38, 3.63], [3.63, 7.8, 9.61], [8.82, 7.29, 4.49], [3.96, 1.52, 10.24], [5.18, 6.1, 2.42], [2.26, 0.64, 5.32], [2.63, 6.75, 1.64], [8.44, 9.89, 3.78], [0.88, 7.16, 9.87], [8.67, 2.56, 2.39], [4.84, 7.71, 7.28]], "O": [[8.22, 5.1, 6.01], [2.15, 7.55, 7.15], [8.55, 2.68, 7.71], [7.32, 7.24, 6.85], [1.27, 2.97, 4.15], [7.85, 0.76, 6.4], [1.71, 4.62, 6.37], [9.52, 4.81, 3.85], [9.35, 10.23, 9.05], [2.18, 3.29, 8.73], [3.2, 5.59, 8.47]], "Si": [[10.28, 6.32, 8.72], [7.3, 3.73, 2.05], [5.23, 0.94, 3.38], [3.76, 1.2, 5.95], [7.4, 5.8, 9.95], [8.65, 6.66, 6.14], [9.88, 2.5, 1.16], [4.66, 1.7, 8.73], [4.47, 2.58, 1.03], [3.44, 4.22, 9.27], [5.79, 7.04, 6.15], [4.81, 3.87, 6.46], [4.89, 9.14, 4.27], [6.63, 3.2, 8.14], [1.0, 1.78, 5.16], [8.47, 1.41, 3.69], [9.25, 10.31, 0.18], [2.34, 7.75, 0.27], [9.97, 7.34, 0.5], [6.51, 9.43, 1.44], [8.98, 3.66, 8.95], [3.67, 5.42, 1.8], [7.22, 1.78, 0.08], [9.23, 1.86, 6.39], [0.92, 7.42, 6.08], [10.06, 6.34, 3.67], [1.99, 9.57, 4.58], [5.23, 5.2, 3.89], [3.51, 7.15, 8.04], [8.19, 4.29, 4.62], [6.92, 1.84, 5.51], [1.09, 3.73, 7.56], [10.03, 9.77, 4.4], [6.51, 6.58, 1.52], [7.61, 8.36, 3.78], [0.78, 9.91, 1.59]]}}, "density": {"method": "The volume that VASP's r²SCAN+rVV10 gave after the learned potential's quench.", "known_error": "It was 4% from the measured density (root mean square) in 45 oxide glasses and dense films.", "g_per_cm3": 3.22}, "thermal_conductivity": {"method": "Calculated by the harmonic theory of Allen and Feldman, in r²SCAN+rVV10 without spin, by our plane-wave PAW DFT code. That relaxed the cell's atoms again at its volume, to 0.003 eV/Å, and found its force constants by perturbation theory, at 500 eV and Γ. They were interpolated to 4×4×4 wavevectors, with the long-ranged forces of the Born charges. A mode's diffusivity sums its couplings to the others by the heat flux, and we gave that sum's delta function a Gaussian's standard deviation of 1.7 meV, which is four spacings of the lower half of the modes. The modes have Bose–Einstein statistics, and the structure is frozen at every temperature. Anharmonicity, the long free paths of sound waves, any electrons' heat and a film's interfaces are left out.", "known_error": "It usually reads low, and it failed its check on films. For about 55 bulk oxide glasses at room temperature, it gave a median 0.8 of the measured value, and 0.65 to 1.1 for eight in ten. About a quarter of those were measured as diffusivities, which we multiplied by our own heat capacities. For 19 oxide and nitride films the median was 0.8 too, but that range was 0.5 to 1.6, and it predicted the changes between one laboratory's films no better than assuming none. In–Zn and In–Ga–Zn oxides read 0.45 to 0.75, and no oxide of Hf or Zr could be checked. Other temperatures are nearly unchecked, and the cold values can be much lower still, as Si₃N₄'s was at 100 K.", "at_300_k_w_per_m_k": 1.22, "along_x_y_and_z_at_300_k_w_per_m_k": [1.32, 1.17, 1.17], "by_temperature_w_per_m_k": {"100 K": 0.428, "150 K": 0.707, "200 K": 0.927, "250 K": 1.09, "300 K": 1.22, "400 K": 1.39, "500 K": 1.49, "600 K": 1.56}}, "dielectric_response": {"method": "Perturbation theory in r²SCAN+rVV10 by our DFT code, on a shifted 2×2×2 mesh, with the ions' part from the harmonic modes at Γ. One soft mode can dominate that part in a cell.", "known_error": "These weren't themselves checked against measurements. In 356 oxide cells both constants were a median 2% above those of a method in VASP, whose static constant erred by about 25% against measured oxides. That one was 1.6 to 1.8 times too high for five of nine films with much La or Zr, and only 0.4 to 0.6 of the four highest measured constants, those of Nb₂O₅, SrTa₂O₆, LaLuO₃ and a bismuth borate.", "electronic_dielectric_constant": 3.85, "static_dielectric_constant": 9.14, "mean_born_charges_e": {"Al": 2.84, "B": 1.88, "Ba": 2.82, "N": -2.4, "O": -1.99, "Si": 3.25}}, "notes_on_the_results": {"caution": ["In this cell, as last relaxed in r²SCAN+rVV10 by our DFT code, boron has only two neighbours within 2 Å at 1 of 2 sites. The learned potential's fast quench often leaves such atoms, which a real glass needn't have. In r²SCAN+rVV10, cells with them typically have a harmonic mode at 1,800 to 2,100 cm⁻¹, which cells without them lack."]}, "run_times": ["r²SCAN+rVV10 relaxation, perturbation theory with a field and Allen–Feldman sums in our DFT code (101 atoms): 343 s on 16 vCPUs (AMD EPYC)."]}